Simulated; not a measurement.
{"material": "amorphous SiO₂/largely crystalline HfO₂ with an oxide layer of 75% Gd and 25% Dy", "family": "dipole layers between amorphous silica and largely crystalline hafnia", "design": {"dopant": "Dy", "codopant": "Gd", "share": 75}, "added_cations_1e14_per_cm2": {"Dy": 1.81, "Gd": 5.44}, "method": "Learned potentials made this structure. NEP89 quenched the two films, and PET-MAD relaxed them, and then, with every mass set to 25 u, melted the middle of the stack at 5000 K, held it at 3200 K for 4.5 ps, cooled it to 1400 K in 9 ps and then to 100 K, and relaxed it. r²SCAN in VASP at 420 eV (PAW, Γ point, dipole correction) then relaxed it for up to 12 steps, towards 0.12 eV/Å. Atoms tagged 0 stayed where the potentials put them, and those tagged 2 moved as one body. A threshold shift is the vacuum step of a blank, which is the same stack with a layer of HfO₂, less this stack's. The learned potential is poor for open 4f shells, so it melted Y in place of Dy, and only the DFT relaxation tells the two apart. There Dy is trivalent, with its 4f electrons held in the core, so their levels are left out of the gap. The learned potential is poor for open 4f shells, so it melted Y in place of Gd, and only the DFT relaxation tells the two apart. There Gd is trivalent, with its 4f electrons held in the core, so their levels are left out of the gap. Our DFT code has no PAW file of Eu, Gd or Yb with 4f in the core, so VASP calculated these cells. The undoped ones are our DFT code's.", "check_against_measurements": "This method missed its check: for six elements, differences between mean shifts were 0.32 V off, where 0.25 was allowed and predicting no change gives 0.44. That supports a large change's direction, and not its size. The other quantities are unchecked. Measured with Dy alone, in other stacks: about −0.25 V from a 1 nm cap, of which an unknown share reached the interface (Van Elshocht et al., Journal of Vacuum Science and Technology B 27, 209, 2009). Measured with Gd alone, in other stacks: about −0.35 V from a cap of unknown dose, though +0.11 V without the gate's silicon overlayer (Caraveo-Frescas et al., Applied Physics Letters, 2012).", "limits": "There is no silicon channel, gate metal or fixed charge, and the layer was put at the interface by hand. The potentials have no explicit long-range electrostatics. PET-MAD's energies favour large dipoles more than r²SCAN's do, so it probably exaggerates differences between layers. The slab's free faces can set its gap. The melt's height is fixed by an assumed volume for each oxide, which the added thickness mostly repeats.", "note": "This is one small glass. Its step scatters from glass to glass by 0.6 to 1.2 V, depending on the layer, so only the mean of many is a prediction. A state's shares are of its weight inside VASP's PAW spheres, and another division would give other shares.", "caution": "Some of these results are doubtful; see the notes after them.", "zero_of_the_shifts": "The blank only adds HfO₂ to HfO₂, which should shift nothing, yet its vacuum step lies 0.26 ± 0.05 V from that of the stack with no layer, for an unknown cause. So the zero of these shifts is unsure by about that much, and those from the blank were mostly more negative than the measured ones.", "threshold_shift_of_all_cells_V": {"mean": -0.475, "standard_error": 0.069, "cells": 128, "mean_from_the_stack_with_no_layer": -0.21}, "r2SCAN": {"vacuum_step_hafnia_less_silica_eV": 0.314, "slab_gap_eV": 3.347, "highest_filled_state_shares": {"O": 0.94, "Si": 0.0, "Hf": 0.06, "Gd": 0.0, "Dy": 0.0}, "lowest_empty_state_shares": {"O": 0.48, "Si": 0.19, "Hf": 0.07, "Gd": 0.22, "Dy": 0.03}, "threshold_shift_V": -1.959, "largest_force_left_eV_per_angstrom": 0.101, "dopants": {"Dy": {"effective_coordination_number": 4.62, "oxygen_bond_angstrom": 2.235, "share_of_its_oxygens_on_Si": 0.0, "share_of_its_oxygens_on_Hf": 0.82}, "Gd": {"effective_coordination_number": 5.01, "oxygen_bond_angstrom": 2.269, "share_of_its_oxygens_on_Si": 0.26, "share_of_its_oxygens_on_Hf": 0.78}}, "Si_O_Si_bridges": 42, "oxygens_on_one_Si": 11, "O_O_bonds": 0}, "structure_from_the_learned_potentials": {"cell_angstrom": [10.5, 10.5, 29.0], "elements": "O Si Si O O Si Si O O Si O O Si O O O O O Si O O O O O O O O O Si O O Si O O O Si Si O O O Si O O O Si O O Si O O Si Si Si O Si O O O O Si O O Si Si Si O Si Si O O O O O O Hf O Hf Hf O O O O Hf Hf O Hf O O O O O O Hf Hf O O Hf Hf O O Hf O O Hf Hf O O O O Hf Hf O O Hf O O Hf O O O O O Hf O O Hf O Hf O Hf O O O O Hf O O O Hf O O O O Hf O O O O O Gd O O Gd Gd Dy Dy O O O Gd O O Gd Gd", "tags": "01110100000101101000111101010101000000001111011110100011100101011101100111221122212122111222121122112212222111121121112212121211122222121122112111111111111111111111", "positions_angstrom": [[0.079, 10.281, 7.523], [9.21, 5.979, 12.25], [6.872, 3.901, 11.462], [1.089, 3.878, 9.747], [1.404, 2.57, 7.319], [7.062, 4.131, 8.55], [5.028, 10.358, 6.887], [2.867, 2.865, 5.209], [10.083, 4.404, 7.542], [9.795, 4.608, 5.931], [2.537, 8.238, 8.291], [7.282, 3.391, 9.963], [1.362, 2.436, 5.697], [3.112, 0.195, 16.452], [5.012, 1.137, 10.826], [9.0, 10.304, 5.364], [9.027, 7.135, 11.1], [5.268, 10.115, 8.466], [1.043, 3.939, 8.119], [8.203, 4.44, 5.58], [7.005, 5.638, 8.418], [3.926, 2.558, 12.908], [1.038, 0.534, 11.798], [0.806, 9.05, 9.971], [4.459, 1.349, 6.583], [2.545, 6.204, 16.378], [0.972, 0.906, 5.307], [2.716, 0.398, 9.666], [0.024, 10.211, 5.885], [2.65, 4.95, 11.602], [4.045, 9.175, 6.354], [5.15, 1.652, 12.391], [6.815, 3.069, 7.363], [0.403, 8.743, 5.364], [2.076, 5.134, 7.724], [9.358, 0.05, 8.575], [3.682, 5.298, 7.946], [0.218, 3.483, 5.17], [10.279, 6.094, 5.481], [7.656, 1.917, 5.244], [5.353, 8.197, 11.618], [8.168, 0.278, 14.376], [3.827, 8.743, 18.211], [5.427, 0.628, 13.604], [0.621, 7.326, 6.104], [4.022, 5.428, 9.483], [8.606, 9.663, 11.815], [4.324, 10.471, 9.868], [6.679, 8.114, 10.677], [2.228, 7.192, 5.893], [0.656, 8.744, 17.983], [4.264, 2.882, 6.055], [7.805, 0.562, 6.109], [8.265, 0.832, 7.654], [1.168, 0.128, 10.237], [6.635, 2.572, 12.411], [5.389, 4.5, 11.416], [6.435, 10.212, 6.105], [4.238, 3.925, 7.312], [4.15, 5.427, 11.057], [4.31, 6.599, 7.192], [1.282, 6.559, 9.96], [3.308, 7.849, 6.902], [1.236, 5.18, 10.741], [1.137, 7.831, 8.964], [10.293, 0.888, 9.642], [7.058, 3.302, 5.792], [8.25, 8.538, 10.705], [4.423, 6.83, 11.765], [5.545, 3.432, 5.175], [0.199, 7.421, 7.689], [0.042, 5.083, 11.804], [6.662, 10.029, 18.892], [1.293, 7.506, 18.868], [4.225, 3.736, 22.304], [0.343, 3.739, 23.778], [5.251, 8.86, 19.721], [2.064, 9.689, 15.005], [5.64, 5.491, 21.821], [3.111, 5.486, 22.016], [2.785, 0.234, 23.826], [8.112, 1.954, 18.099], [6.889, 1.985, 23.404], [3.46, 3.343, 18.72], [8.362, 5.486, 22.016], [6.89, 8.984, 23.404], [8.299, 4.223, 15.887], [9.517, 7.098, 20.212], [5.818, 8.506, 13.097], [8.034, 7.234, 23.828], [5.594, 3.739, 23.776], [5.638, 1.989, 21.819], [9.797, 0.19, 13.02], [1.64, 8.983, 23.406], [1.111, 10.184, 18.59], [2.182, 5.005, 18.893], [1.64, 5.485, 23.406], [4.226, 7.236, 22.305], [0.127, 2.721, 17.652], [10.144, 5.451, 17.706], [1.639, 1.985, 23.404], [0.344, 0.238, 23.777], [4.623, 1.688, 18.184], [9.477, 3.736, 22.304], [9.476, 7.237, 22.304], [0.343, 7.24, 23.78], [0.389, 1.99, 21.82], [7.97, 4.849, 12.169], [9.498, 0.348, 20.167], [0.27, 5.72, 19.608], [5.916, 5.649, 19.717], [3.112, 8.985, 22.016], [3.031, 8.281, 14.177], [8.8, 3.795, 17.789], [8.035, 0.234, 23.827], [4.669, 3.996, 20.11], [6.598, 9.544, 14.601], [4.932, 5.827, 17.897], [2.784, 7.232, 23.829], [3.111, 1.987, 22.015], [9.852, 3.765, 19.969], [8.361, 8.986, 22.016], [3.092, 0.204, 18.45], [2.786, 3.735, 23.83], [6.791, 7.485, 19.688], [9.475, 0.236, 22.303], [4.136, 10.487, 20.178], [6.419, 1.09, 17.56], [7.299, 4.898, 18.484], [4.225, 0.236, 22.303], [5.593, 0.24, 23.777], [0.391, 5.49, 21.822], [8.362, 1.987, 22.014], [5.593, 7.239, 23.78], [3.163, 6.784, 18.151], [0.39, 8.989, 21.82], [6.233, 2.316, 15.889], [3.186, 3.341, 16.746], [6.89, 5.485, 23.406], [5.64, 8.989, 21.821], [2.174, 1.94, 19.325], [2.101, 1.104, 14.311], [8.036, 3.735, 23.828], [0.126, 1.848, 19.512], [9.844, 2.15, 13.393], [9.421, 6.524, 13.723], [8.647, 9.246, 9.264], [9.564, 8.618, 17.721], [1.807, 4.333, 14.362], [8.479, 8.959, 19.573], [4.326, 9.163, 10.811], [0.113, 9.405, 14.272], [4.088, 1.874, 15.313], [9.628, 7.805, 15.464], [1.299, 4.34, 16.458], [6.561, 5.798, 16.234], [5.197, 5.413, 14.786], [5.834, 10.208, 16.238], [7.455, 7.87, 15.53], [3.293, 6.114, 14.304], [4.26, 7.042, 20.14], [1.197, 8.545, 16.471], [1.603, 2.676, 13.001], [7.864, 2.566, 14.466]]}, "structure_after_r2SCAN": {"cell_angstrom": [10.5, 10.5, 29.0], "elements": "O Si Si O O Si Si O O Si O O Si O O O O O Si O O O O O O O O O Si O O Si O O O Si Si O O O Si O O O Si O O Si O O Si Si Si O Si O O O O Si O O Si Si Si O Si Si O O O O O O Hf O Hf Hf O O O O Hf Hf O Hf O O O O O O Hf Hf O O Hf Hf O O Hf O O Hf Hf O O O O Hf Hf O O Hf O O Hf O O O O O Hf O O Hf O Hf O Hf O O O O Hf O O O Hf O O O O Hf O O O O O Gd O O Gd Gd Dy Dy O O O Gd O O Gd Gd", "tags": "01110100000101101000111101010101000000001111011110100011100101011101100111221122212122111222121122112212222111121121112212121211122222121122112111111111111111111111", "positions_angstrom": [[0.079, 10.281, 7.523], [9.203, 5.949, 12.176], [6.897, 3.852, 11.429], [1.112, 3.854, 9.736], [1.404, 2.57, 7.319], [7.07, 4.128, 8.55], [5.028, 10.358, 6.887], [2.867, 2.865, 5.209], [10.083, 4.404, 7.542], [9.795, 4.608, 5.931], [2.537, 8.238, 8.291], [7.349, 3.361, 9.931], [1.362, 2.436, 5.697], [3.091, 0.053, 16.424], [5.05, 1.102, 10.788], [9.0, 10.304, 5.364], [9.011, 7.082, 11.007], [5.268, 10.115, 8.466], [1.043, 3.939, 8.119], [8.203, 4.44, 5.58], [6.971, 5.633, 8.41], [3.998, 2.507, 12.877], [1.036, 0.457, 11.79], [0.794, 9.023, 9.96], [4.459, 1.349, 6.583], [2.635, 6.103, 16.331], [0.972, 0.906, 5.307], [2.72, 0.366, 9.663], [0.024, 10.211, 5.885], [2.673, 4.919, 11.587], [4.045, 9.175, 6.354], [5.212, 1.603, 12.357], [6.815, 3.069, 7.363], [0.403, 8.743, 5.364], [2.076, 5.134, 7.724], [9.358, 0.05, 8.575], [3.682, 5.298, 7.946], [0.218, 3.483, 5.17], [10.279, 6.094, 5.481], [7.656, 1.917, 5.244], [5.378, 8.16, 11.589], [8.232, 0.159, 14.38], [3.902, 8.607, 18.142], [5.545, 0.557, 13.528], [0.621, 7.326, 6.104], [4.016, 5.415, 9.473], [8.64, 9.6, 11.788], [4.329, 10.44, 9.87], [6.677, 8.112, 10.608], [2.228, 7.192, 5.893], [0.75, 8.599, 17.921], [4.264, 2.882, 6.055], [7.805, 0.562, 6.109], [8.265, 0.832, 7.654], [1.17, 0.093, 10.233], [6.688, 2.519, 12.355], [5.403, 4.416, 11.332], [6.435, 10.212, 6.105], [4.238, 3.925, 7.312], [4.175, 5.377, 11.04], [4.31, 6.599, 7.192], [1.303, 6.532, 9.951], [3.308, 7.849, 6.902], [1.258, 5.154, 10.738], [1.142, 7.807, 8.968], [10.305, 0.879, 9.635], [7.058, 3.302, 5.792], [8.253, 8.508, 10.664], [4.484, 6.776, 11.728], [5.545, 3.432, 5.175], [0.199, 7.421, 7.689], [0.033, 5.057, 11.752], [6.702, 9.866, 18.736], [1.387, 7.352, 18.787], [4.334, 3.584, 22.204], [0.452, 3.587, 23.679], [5.328, 8.709, 19.636], [2.11, 9.581, 14.938], [5.749, 5.339, 21.722], [3.22, 5.334, 21.916], [2.894, 0.083, 23.727], [8.199, 1.841, 18.032], [6.997, 1.833, 23.305], [3.516, 3.206, 18.637], [8.471, 5.334, 21.917], [6.998, 8.833, 23.305], [8.401, 4.171, 15.851], [9.619, 6.943, 20.129], [5.89, 8.437, 13.054], [8.143, 7.083, 23.728], [5.703, 3.587, 23.677], [5.746, 1.837, 21.719], [9.816, 0.107, 13.025], [1.749, 8.832, 23.306], [1.2, 10.025, 18.552], [2.267, 4.871, 18.813], [1.748, 5.333, 23.307], [4.335, 7.084, 22.206], [0.206, 2.603, 17.58], [10.22, 5.324, 17.663], [1.748, 1.833, 23.305], [0.452, 0.087, 23.678], [4.661, 1.556, 18.066], [9.585, 3.584, 22.205], [9.584, 7.086, 22.205], [0.452, 7.089, 23.681], [0.498, 1.838, 21.721], [7.974, 4.82, 12.119], [9.583, 0.231, 20.084], [0.378, 5.578, 19.553], [5.988, 5.498, 19.64], [3.221, 8.833, 21.917], [3.114, 8.195, 14.128], [8.894, 3.684, 17.749], [8.144, 0.083, 23.727], [4.744, 3.846, 20.004], [6.635, 9.466, 14.574], [5.021, 5.699, 17.812], [2.893, 7.081, 23.729], [3.22, 1.836, 21.916], [9.944, 3.629, 19.89], [8.47, 8.835, 21.917], [3.157, 0.061, 18.409], [2.894, 3.583, 23.73], [6.846, 7.325, 19.589], [9.584, 0.085, 22.204], [4.245, 10.348, 20.09], [6.496, 0.998, 17.535], [7.37, 4.74, 18.435], [4.333, 0.085, 22.204], [5.702, 0.088, 23.677], [0.499, 5.339, 21.722], [8.47, 1.835, 21.915], [5.702, 7.087, 23.68], [3.258, 6.652, 18.108], [0.498, 8.837, 21.721], [6.324, 2.276, 15.906], [3.243, 3.251, 16.671], [6.999, 5.333, 23.306], [5.749, 8.837, 21.722], [2.247, 1.806, 19.241], [2.19, 0.977, 14.241], [8.144, 3.583, 23.729], [0.212, 1.714, 19.442], [9.905, 2.053, 13.392], [9.397, 6.499, 13.64], [8.654, 9.235, 9.234], [9.654, 8.477, 17.664], [1.798, 4.287, 14.309], [8.546, 8.822, 19.506], [4.326, 9.132, 10.815], [0.184, 9.298, 14.187], [4.183, 1.696, 15.354], [9.664, 7.726, 15.424], [1.362, 4.256, 16.413], [6.648, 5.699, 16.205], [5.341, 5.314, 14.701], [5.794, 10.234, 16.125], [7.461, 7.828, 15.531], [3.388, 6.004, 14.267], [4.337, 6.893, 20.05], [1.263, 8.434, 16.394], [1.667, 2.594, 12.974], [7.905, 2.521, 14.44]]}, "notes_on_the_results": {"known_limit": "Where our DFT code holds a lanthanide's 4f shell in the core, it uses pslibrary's PAW files with an added f projector. That projector was set by agreement with VASP, so a repeat in VASP isn't wholly independent. "}, "run_times": ["melt and quench of 2 cells with the learned potential PET-MAD, 64 runs (164 atoms): 1,963 to 4,196 s each on 4 vCPUs (AMD EPYC, Intel Xeon).", "r²SCAN relaxation in VASP, 128 runs (164 atoms): 984 to 3,728 s each on 16 vCPUs (AMD EPYC, Intel Xeon).", "HSE06 single point in VASP, 4 runs (164 atoms): 1,331 to 1,927 s each on 16 vCPUs (AMD EPYC, Intel Xeon)."]}